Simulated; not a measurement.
{"formula": "Sc3Zr3CuTe2", "space_group": "P-62m", "property": "optical response and colour of a metal", "method": {"name": "r²SCAN", "program": "dft", "known_error": "In our tests on 21 metals, its reflectance near 633 nm missed the measured one by 4 percentage points in the median, but by 19 to 28 in copper, TiN and AuAl₂, and in an earlier test by 38 in VN."}, "notes": ["The spectrum is that of independent particles, without local fields or spin–orbit coupling. The free electrons' damping isn't calculated, but taken as 0.1 eV. The transitions between bands are smeared by 0.1 eV, and their lifetimes, which would smooth peaks and dips, are left out.", "A reflectance is a flat surface's at normal incidence, and the colour is that of its mirror reflection in daylight. They and ε are means over polarisations. The film is free-standing and has that mean ε, and the sunlight is AM1.5G. The sphere is far smaller than the wavelength, and a value for a range is a mean over photon energy.", "The lowest plasmon is taken as the first energy at which ε₁ rises through zero with an ε₂ under 2, or under 5 if that zero is sharp. The strongest peak of energy loss can lie far higher. Over 8 eV ε₁ often grazes zero, so the plasmon can be many eV wide, and another zero could have counted. Its energy hasn't been tested against measurement."], "caution": "Some of these results are doubtful; see the notes after them.", "structure": {"cell": {"a": 7.761, "c": 3.677}, "sites": [["Sc", "3f", 0.2432, 0, 0], ["Zr", "3g", 0.5953, 0, 0.5], ["Cu", "1b", 0, 0, 0.5], ["Te", "2c", "1/3", "2/3", 0]], "relaxed_in": "r²SCAN", "starting_structure": "a calculated one from the Open Quantum Materials Database"}, "values": {"unscreened_plasma_energy_of_free_electrons_eV": 3.03, "least_unscreened_plasma_energy_over_polarisations_eV": 1.13, "polarisation_of_plasmon_and_onset": "along c", "lowest_plasmon_eV": 15.91, "interband_onset_eV": null, "reflectance_percent": {"450 nm": 50, "550 nm": 51, "633 nm": 55, "650 nm": 54}, "permittivity_at_633_nm": {"ε1": 1.1, "ε2": 22}, "interband_ε2": {"0.5 eV": 22, "0.75 eV": 17, "1 eV": 25, "1.25 eV": 28, "1.5 eV": 31, "2 eV": 22, "3 eV": 13, "5 eV": 6.4}, "colour_CIELAB": {"L*": 78, "a*": 1, "b*": 2, "C*": 2}, "sunlight_absorbed_by_an_opaque_piece_percent": 45, "daylight_through_a_10_nm_film_percent": 24, "width_of_hyperbolic_range_eV": 0.21, "absorption_of_a_small_sphere_in_water_um2_per_um3": {"400 to 700 nm": 16, "700 to 1350 nm": 4.3}, "mean_interband_ε2_from_800_to_2500_nm": 24}, "ground_state": {"method": "r²SCAN", "program": "dft", "energy_above_hull_meV_per_atom": 44, "magnetic_order": "none"}, "notes_on_the_results": {"notes": ["The free electrons' plasma energy is 3.03 eV (1.1 across c and 5.0 along c). The plasmon is given for light polarised along c, where the crystal conducts best. That polarisation's ε₁ first rises through zero at 1.00 eV, but with an ε₂ of 16 that is too damped to count as a plasmon. The lowest zero that is sharp, or has little loss, is the plasmon at 15.91 eV.", "Up to 8 eV, the mean ε₂ of the transitions between bands has local peaks of 32 at 1.5 eV and 8.1 at 6.2 eV. For light polarised along c, the ε₂ of the transitions between bands is already over 1 at 0.3 eV, the lowest energy that is looked at, so no onset is given. A clear window, in which it stays under 1 just above the plasmon, is looked for only where the plasmon lies under 5 eV.", "At 633 nm, by axis, ε is 2.9 + 22i across c and −2.3 + 22i along c. Depending on the polarisation, it reflects 54% across c and 57% along c, a contrast of 3 points.", "The absorption of a small sphere of it in water has no strong, clear peak between 0.5 and 5 eV, but rises to 67 μm² per μm³ by 5 eV. The sphere's plasmon needs ε₁ near −3.5 and a small ε₂.", "From 0.58 eV to 0.79 eV the crystal is hyperbolic: ε₁ is negative for one polarisation and positive for another, and in both larger in size than ε₂. The loss matters least at 0.68 eV, where ε is 29 + 20i across c and −31 + 13i along c. Its lower end is set by the positive ε₁, and just beyond it ε is 22 + 22i across c. Its upper end is set by the negative ε₁, and just beyond it ε is −13 + 15i along c.", "Its free electrons move almost only along one direction. Such a metal often opens a gap by a Peierls distortion, which needs a larger cell or less symmetry than the relaxation allows."]}, "run_times": {"this_property": ["r²SCAN single point with independent-particle optics (9 atoms, 432 k-points, 147 bands, k·p interpolation between the k-points): 1.9 min on 4 vCPUs (Intel Xeon)."]}}